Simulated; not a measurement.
{"formula": "BiCuF6", "space_group": "C2/m", "property": "magnetic ground state among collinear orders", "method": {"name": "r²SCAN+U+rVV10 (U = 3 eV on Cu)", "program": "dft", "known_error": "It can choose the wrong order, or give one to a crystal that really has none, and on three antiferromagnets of divalent Cu in our tests, r²SCAN with a U made the strongest coupling 1.3 to 1.9 times the measured one. Its competing phases and elements may have used any of our builds. Put on one zero, their energies agreed within 0.13 meV per atom in nine of ten, but about one magnetic run in fifty ended in another state."}, "notes": ["The moments are spins alone, and a site's is that within a sphere whose radius is about 0.4 of its atom's shortest bond.", "A label such as F1 counts that element's sites, in the structure's order.", "The values with spin–orbit coupling rest on a further run, with no atom moved and the spins started along c. All the others leave it out.", "In our tests on five chlorides and bromides, the gap in r²SCAN with a U was up to 1.5 eV too narrow. We have tested no fluoride, whose gap may be several eV too narrow.", "Where Cu is beyond divalent, the gap and the moments can be false: r²SCAN with a U gave both to LaCuO₃, whose films are paramagnetic metals (Wang et al., arXiv:2504.07369, 2025)."], "caution": "Some of these results are doubtful; see the notes after them.", "structure": {"cell": {"a": 5.544, "b": 7.483, "c": 4.807, "beta": 100.93}, "sites": [["Bi", "2a", 0, 0, 0], ["Cu", "2d", 0, 0.5, 0.5], ["F", "4i", 0.2143, 0, 0.648], ["F", "8j", 0.1541, 0.3328, 0.7722]], "relaxed_in": "r²SCAN+U+rVV10 (U = 3 eV on Cu)", "starting_structure": "a calculated one from the Alexandria database"}, "values": {"magnetic_order": "antiferromagnetic", "kind_of_order_is_decided_in_this_method": true, "net_moment_μB_per_formula_unit": 0.0, "site_moments_μB": {"Cu": [1.2, -1.2], "F1": [0.1, -0.1], "F2": [0.12, -0.12]}, "with_spin_orbit": {"sizes_of_spin_moments_μB": {"Cu": 1.2}}, "without_it_on_the_same_k_points": {"sizes_of_spin_moments_μB": {"Cu": 1.2}}, "list_of_orders": [{"order": "the ground state's order (spins opposed in none of the Cu–Cu pairs at 4.66 Å and all at 4.81 Å)", "energy_meV_per_magnetic_atom": -21}, {"order": "spins opposed in half of the Cu–Cu pairs at 4.66 Å and half at 4.81 Å", "energy_meV_per_magnetic_atom": -17.4}, {"order": "spins opposed in half of the Cu–Cu pairs at 4.66 Å and none at 4.81 Å", "energy_meV_per_magnetic_atom": -17.4}, {"order": "spins opposed in all of the Cu–Cu pairs at 4.66 Å and none at 4.81 Å", "energy_meV_per_magnetic_atom": -11.1}, {"order": "parallel spins", "energy_meV_per_magnetic_atom": 0}]}, "ground_state": {"method": "r²SCAN+U+rVV10", "program": "dft", "energy_above_hull_meV_per_atom": 75}, "notes_on_the_results": {"notes": ["By their coarse meshes of k-points, the list's energies can be several meV off.", "Spins are parallel out to 4.66 Å, and opposed in all of the Cu–Cu pairs at 4.81 Å and in none at 5.54 Å. The spins form alternating (001) layers, 4.7 Å apart.", "This is the lowest state found from 12 collinear starts. The list's distances and energies, per Cu, are from rougher runs with fewer k-points, on the structure relaxed from parallel spins. With the two compared states relaxed and with the full k-points, this state lies 21 meV per Cu below parallel spins. The list leaves out further states, from −8.6 up."]}}